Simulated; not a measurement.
{"formula": "BaSn2Te3", "space_group": "P-3m1", "property": "phonon spectrum", "method": {"name": "harmonic phonons by finite displacements in r²SCAN+rVV10", "program": "The DFT code for the forces and phonopy 4.13 for the interpolation, with our own scripts for the force constants and sums", "known_error": "In our tests of r²SCAN on insulators without moments, the highest optical frequency at Γ, without any longitudinal shift, was typically 1.3% from the measured one (91 crystals) and the entropy at 298 K 1.2% (62), with nine in ten within about 6 and 4%, but one soft polar mode was 30% too low."}, "notes": ["The force constants are from frozen waves at 4 distinct wavevectors, on a superlattice that is at least 9 Å across.", "The LO–TO splitting is from Born charges and ε∞ found by perturbation theory with r²SCAN.", "The optical frequencies at Γ are without the shift of the longitudinal modes.", "On a superlattice under 10 Å across the displacements may be off by 5% or more, since it has few of the long waves on which they rest.", "The sums over the modes are given whether or not the crystal survives to each temperature, and leave out anharmonicity and thermal expansion.", "An instability between the calculated wavevectors could be missed, as could a weak one to a uniform strain.", "The Debye temperature is that of a Debye spectrum with the same mean frequency, and can lie far from the usual one, which rests on the sound waves.", "The dispersion's lines are in the reciprocal axes of the conventional cell, and run from Γ up to the wave that doubles the primitive cell. A point with * is interpolated, which is least sure for the lowest branches, and can make a real mode imaginary. At ζ = 0 the longitudinal modes have their shift for that direction. On a superlattice under 10 Å across, a low mode with * can be off by half or more, as one was in our test of HfVGe.", "The values leave out spin–orbit coupling.", "The remaining notes are on the crystal's structure and ground state.", "Without spin–orbit coupling, a narrow gap in r²SCAN+rVV10 of a compound of Sb, Te, Hg or Tl can be too wide as well as too narrow.", "With spin–orbit coupling a gap in r²SCAN+rVV10 is usually too narrow, so it needn't be nearer the real one than the gap without."], "structure": {"cell": {"a": 4.63, "c": 11.501}, "sites": [["Ba", "1a", 0, 0, 0], ["Sn", "2d", "1/3", "2/3", 0.3456], ["Te", "1b", 0, 0, 0.5], ["Te", "2d", "1/3", "2/3", 0.8107]], "relaxed_in": "r²SCAN+rVV10", "starting_structure": "a calculated one from the Open Quantum Materials Database"}, "values": {"has_imaginary_modes": false, "highest_frequency_cm-1": 144, "optical_frequencies_at_gamma_cm-1": [24, 24, 53, 53, 78, 78, 84, 85, 90, 90, 91, 101, 101, 129, 134], "highest_longitudinal_frequency_at_gamma_cm-1": 143, "frequencies_at_zone_boundary_cm-1": {"A": [18, 18, 38, 38, 46, 46, 59, 59, 62, 62, 95, 95, 100, 100, 108, 120, 134, 144], "M": [30, 33, 41, 41, 56, 59, 59, 79, 81, 83, 83, 84, 86, 91, 103, 108, 117, 121], "L": [32, 41, 46, 48, 59, 60, 60, 66, 66, 75, 88, 92, 94, 101, 102, 105, 113, 122]}, "dispersion_cm-1": {"(ζ, 0, 0)": {"ζ = 0": [0, 0, 0, 24, 53, 53, 60, 78, 84, 85, 90, 90, 91, 98, 101, 129, 134, 137], "ζ = 1/8*": [22, 25, 32, 33, 51, 53, 61, 77, 82, 85, 88, 91, 93, 99, 101, 123, 125, 137], "ζ = 1/4*": [38, 41, 45, 47, 52, 59, 61, 73, 79, 85, 86, 89, 96, 100, 103, 104, 114, 133], "ζ = 3/8*": [36, 38, 45, 50, 53, 56, 67, 75, 76, 79, 85, 88, 90, 96, 102, 103, 114, 126], "ζ = 1/2": [30, 33, 41, 41, 56, 59, 59, 79, 81, 83, 83, 84, 86, 91, 103, 108, 117, 121]}, "(ζ, ζ, 0)": {"ζ = 0": [0, 0, 0, 24, 53, 53, 60, 78, 84, 85, 90, 90, 91, 98, 101, 129, 134, 137], "ζ = 1/6*": [39, 44, 45, 49, 55, 56, 66, 77, 79, 81, 84, 86, 100, 101, 101, 104, 108, 128], "ζ = 1/4*": [42, 46, 47, 51, 54, 61, 73, 74, 76, 78, 81, 86, 88, 90, 104, 106, 110, 115], "ζ = 1/3*": [43, 48, 48, 56, 56, 56, 76, 76, 78, 82, 82, 87, 87, 88, 88, 106, 112, 112], "ζ = 1/2": [30, 33, 41, 41, 56, 59, 59, 79, 81, 83, 83, 84, 86, 91, 103, 108, 117, 121]}, "(0, 0, ζ)": {"ζ = 0": [0, 0, 0, 24, 24, 53, 53, 78, 78, 84, 85, 90, 90, 101, 101, 127, 134, 143], "ζ = 1/8*": [9, 9, 12, 26, 26, 53, 53, 76, 76, 76, 91, 91, 92, 101, 101, 127, 134, 144], "ζ = 1/4*": [15, 15, 24, 31, 31, 53, 53, 66, 72, 72, 93, 93, 100, 101, 101, 125, 134, 144], "ζ = 3/8*": [17, 17, 35, 36, 36, 56, 56, 57, 67, 67, 94, 94, 100, 100, 105, 122, 134, 144], "ζ = 1/2": [18, 18, 38, 38, 46, 46, 59, 59, 62, 62, 95, 95, 100, 100, 108, 120, 134, 144]}}, "density_of_states": {"bin_width_cm-1": 10, "percent_of_modes": [0, 0, 1, 5, 14, 14, 7, 12, 15, 10, 13, 5, 3, 2, 0]}, "mean_frequency_cm-1": 77, "mean_frequency_by_element_cm-1": {"Ba": 84, "Sn": 66, "Te": 82}, "debye_temperature_of_the_mean_frequency_K": 148, "widest_gap_cm-1": 0, "zero_point_energy_meV_per_atom": 14.3, "vibrational_free_energy_meV_per_atom": {"50 K": 12, "100 K": 2, "200 K": -33, "298 K": -81, "600 K": -272, "1000 K": -585}, "vibrational_entropy_J_per_K_mol_atoms": {"50 K": 11.5, "100 K": 25.3, "200 K": 41.6, "298 K": 51.4, "600 K": 68.7, "1000 K": 81.4}, "isochoric_heat_capacity_J_per_K_mol_atoms": {"50 K": 16.7, "100 K": 22.3, "200 K": 24.2, "298 K": 24.6, "600 K": 24.9, "1000 K": 24.9}, "isochoric_specific_heat_at_298_K_J_per_g_K": 0.195, "mean_on_site_force_constant_N_per_m": {"Ba": 64, "Sn": 36, "Te": 54}, "rms_displacement_along_one_axis_at_298_K_Å": {"Ba": 0.111, "Sn": 0.146, "Te": 0.108}, "rms_displacement_along_one_axis_at_0_K_Å": {"Ba": 0.041, "Sn": 0.05, "Te": 0.042}, "rms_displacement_by_axis_at_298_K_Å": {"Ba": {"c": 0.121, "perpendicular to c": 0.106}, "Sn": {"c": 0.138, "perpendicular to c": 0.15}, "Te": {"c": 0.105, "perpendicular to c": 0.109}}}, "ground_state": {"method": "r²SCAN+rVV10", "program": "dft", "energy_above_hull_meV_per_atom": 62, "magnetic_order": "none"}, "notes_on_the_results": {"notes": ["The zone's boundary is listed only where a wave doubles the cell. The softest mode there has 89% of its kinetic energy on Sn and 11% on Te, and moves the atoms mostly perpendicular to c. Sn moves furthest.", "The spectrum has no gap wider than 6 cm⁻¹."]}, "run_times": {"this_property": ["r²SCAN+rVV10 single point (6 atoms, 400 k-points): 16 s on 4 vCPUs (AMD EPYC).", "r²SCAN+rVV10 single point, 25 runs: from 14 s (6 atoms, 400 k-points) to 45 s (12 atoms, 200 k-points) on 16 vCPUs, summing to 13 min.", "r²SCAN DFPT permittivity and Born charges with their ground state (6 atoms, 144 k-points, 576-point k-mesh for the density and further k-points of its own for the field's response): 67 s on 16 vCPUs (AMD EPYC).", "phonopy, phonon spectrum and thermal properties from given force constants (6 atoms): 2 s on 4 vCPUs (Intel Xeon).", "phonopy, phonon density of states from given force constants (6 atoms): 1 s on 4 vCPUs (Intel Xeon).", "phonopy, phonon dispersion from given force constants (6 atoms): 1 s on 4 vCPUs (Intel Xeon).", "Together these used 3.7 vCPU-hours."]}}